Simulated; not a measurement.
{"formula": "TiW7", "space_group": "Im-3m", "property": "surface energy and work function", "of": {"face": "(2 1 1)", "terminations": ["4 W, with TiW3 at 1.29 Å beneath it as cut", "TiW3, with 4 W at 1.29 Å beneath it as cut"]}, "method": {"name": "r²SCAN on a slab", "program": "dft", "known_error": "In our r²SCAN tests, work functions were 0.2 eV too low on average and up to 0.7 (37 faces of 16 crystals), and five elements' mean surface energies within 21% of measurement; compounds' are untested."}, "notes": ["The surface stress is rough: in our test on one face of a metal, it went from 0.8 to 1.9 N/m with the mesh and the thickness.", "The cut breaks 49.0 W–W (2.74 to 3.16 Å) and 16.3 Ti–W (2.74 to 3.16 Å) bonds per nm², for the two new faces together.", "The slab's two sides differ, so its energy and stress are their means, and any pair of numbers is in the order of the terminations.", "The slab is bare and stoichiometric. A learned potential (PET-OMat) chose its cut and starting positions, from which r²SCAN relaxed it, with its middle held. A reconstruction may have been missed, and no other thickness was tried.", "The values leave out spin–orbit coupling."], "structure": {"cell": {"a": 6.325}, "sites": [["Ti", "2a", 0, 0, 0], ["W", "6b", 0, 0.5, 0.5], ["W", "8c", 0.25, 0.25, 0.25]], "relaxed_in": "r²SCAN", "starting_structure": "an ordered model of a disordered alloy, made by putting other elements into a structure from the Materials Project or the Crystallography Open Database and relaxing it with the learned potential PET-OMat", "slab": {"atoms": 32, "thickness_A": 10.3, "surface_cell": {"a": 5.48, "b": 8.95, "gamma": 90.0}}}, "values": {"mean_surface_energy_J_per_m2": 3.65, "work_function_eV": [4.29, 4.09], "mean_tensile_surface_stress_averaged_over_directions_N_per_m": 3.1, "outer_atoms_move_out_from_slab_middle_A": [{"W": -0.17}, {"Ti": -0.08, "W": -0.18}]}, "ground_state": {"method": "r²SCAN", "program": "dft", "energy_above_hull_meV_per_atom": 7, "magnetic_order": "none"}, "notes_on_the_results": {"notes": ["Another cut of this face gives 3.76 J/m².", "The remaining notes are on the crystal's structure and ground state.", "The crystal lies 7 meV per atom above another structure of this formula, one from OQMD in space group P4/mmm."]}, "run_times": {"this_property": ["The learned potential PET-OMat, first guess at the structure, which DFT may not use (8 atoms): 7 s on 4 vCPUs (Intel Xeon).", "The learned potential PET-OMat, screening and relaxations of candidate slabs, 3 runs (at most 112 atoms): from 19 s (1 face) to 57 s (7 faces) on 16 vCPUs, summing to 96 s.", "r²SCAN relaxation in a fixed cell, 5 runs (cell with vacuum): from 27 s (24 atoms, 49 k-points, 4 steps) to 80 s (32 atoms, 36 k-points, 6 steps) on 16 vCPUs (AMD EPYC), summing to 4.5 min.", "r²SCAN single point, 6 runs: from 25 s (32 atoms, 81 k-points, cell with vacuum) to 74 s (32 atoms, 70 k-points, cell with vacuum) on 16 vCPUs, summing to 5.9 min.", "r²SCAN single point, 2 runs (8 atoms): 47 s (1,500 k-points) and 61 s (1,701 k-points) on 4 vCPUs (AMD EPYC).", "Together these used 3.3 vCPU-hours.", "These runs were for 5 cuts of its faces together."]}}